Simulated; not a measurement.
{"formula": "BaMg2BiSb", "space_group": "P3m1", "property": "effective masses", "method": {"name": "r²SCAN+rVV10 without spin–orbit coupling or phonons, as the bare bands' conductivity masses, averaged over each edge's carriers at 300 K", "program": "The DFT code and BoltzTraP2 26.3.1", "known_error": "Without spin–orbit coupling, masses in compounds of Tl, Pb, Bi, Po or At can be far off, and in our tests on two lead chalcogenides were about four times the measured ones or more."}, "notes": ["A carrier's mass is the harmonic mean over directions.", "The distance to the next band is the least at one k-point, among the states within 0.1 eV of the edge.", "Spin–orbit coupling on its heavy atoms can change the masses markedly.", "Spin–orbit coupling splits a degenerate valence top, and can make the holes' density-of-states mass lighter.", "The remaining notes are on the crystal's structure and ground state.", "Without spin–orbit coupling, the gap in r²SCAN+rVV10 of a compound of Pb, Bi or Po can be far wider than the real one, as it is in PbTe and Bi₂Te₃.", "With spin–orbit coupling a gap in r²SCAN+rVV10 is usually too narrow, so it needn't be nearer the real one than the gap without."], "structure": {"cell": {"a": 4.817, "c": 8.196}, "sites": [["Ba", "1a", 0, 0, 0], ["Mg", "1b", "1/3", "2/3", 0.3712], ["Mg", "1c", "2/3", "1/3", 0.6168], ["Bi", "1b", "1/3", "2/3", 0.7319], ["Sb", "1c", "2/3", "1/3", 0.2647]], "relaxed_in": "r²SCAN+rVV10", "starting_structure": "a calculated one from the Open Quantum Materials Database"}, "values": {"electron_mass_mₑ": 0.35, "electron_masses_by_direction_mₑ": {"in the ab plane": 0.25, "along c": 1.8}, "electron_density_of_states_mass_mₑ": 1.3, "effective_density_of_conduction_states_at_300_K_per_cm3": 3.7e+19, "conduction_bottom_at": "M", "distance_to_the_next_conduction_band_eV": 1.33, "hole_mass_mₑ": 0.43, "hole_masses_by_direction_mₑ": {"in the ab plane": 0.37, "along c": 0.7}, "hole_density_of_states_mass_mₑ": 0.85, "effective_density_of_valence_states_at_300_K_per_cm3": 2e+19, "valence_top_at": "Γ", "distance_to_the_next_valence_band_eV": 0.0}, "ground_state": {"method": "r²SCAN+rVV10", "program": "dft", "energy_above_hull_meV_per_atom": 2, "magnetic_order": "none"}, "notes_on_the_results": {"notes": ["Two bands meet at the valence top."]}, "run_times": {"this_property": ["r²SCAN+rVV10 single point with band energies (5 atoms, 75 k-points, bands at 44 k-points): 9 s on 4 vCPUs (AMD EPYC).", "r²SCAN+rVV10 single point with band energies, 5 runs (5 atoms, 75 k-points): from 8 s (bands at 212 k-points) to 11 s (bands at 255 k-points) on 16 vCPUs (AMD EPYC), summing to 47 s.", "BoltzTraP2, band interpolation and Boltzmann transport (5 atoms, 4 bands, 730 irreducible k-points): 34 s on 4 vCPUs (Intel Xeon).", "Together these used 15 vCPU-minutes."]}}